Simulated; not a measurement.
{"formula": "FeSi", "space_group": "P2_1", "property": "the electronic and static permittivities, Born charges and optical vibrations at Γ", "method": {"name": "the dielectric response, starting from the crystal as relaxed in r²SCAN0", "program": "our DFT code", "as_run": ["A magnet's response isn't set up here in r²SCAN0, and r²SCAN gave no gap of 0.3 eV or more, so the crystal was relaxed again in PBEsol+U, with a U of 3.5 eV on Fe. Its cell is then 1.3% smaller, and its gap on the k-mesh is 0.13 eV."], "in_general": "Perturbation theory gives the electronic permittivity and, except in most magnets, the Born charges. Where it can't take the ground state's functional, another stands in. Harmonic vibrations give the ions' part. Against measurements, r²SCAN's electronic permittivity was typically 5% off (HSE06's 2%), at worst 31% high or 66% low, and the top frequency 3%. Across 120 crystals, r²SCAN's static permittivity was typically 4% off below 20, and 21% above. Our DFT code gives the electrons' response and force constants. A repeat uses VASP. Our own scripts take slopes where runs give only forces or Berry phases, impose symmetry and sum rules, find the modes, and apply Gonze and Lee's formulas.", "caveats": ["In our tests on other crystals, without a U, PBEsol's electronic permittivity was typically 10% above measurement, and more at narrow gaps.", "In our tests r²SCAN's ε∞ was 7% above measurement in GaAs, but 29% in Cu₂O, whose band edge has d states."]}, "caution": "Some of these results are doubtful; see the notes after them.", "structure": {"cell": {"a": 4.399, "b": 4.541, "c": 4.588, "beta": 91.31}, "sites": [["Fe", "2a", 0.1302, 0, 0.382], ["Fe", "2a", 0.3513, 0.6963, 0.8713], ["Si", "2a", 0.1581, 0.1856, 0.9004], ["Si", "2a", 0.3434, 0.5052, 0.3823]], "relaxed_in": "r²SCAN0", "starting_structure": "a calculated one from the Materials Project"}, "values": {"electronic_permittivity": null, "static_permittivity": null, "refractive_index": null, "birefringence": null, "lowest_optical_vibration_at_Γ_in_cm⁻¹": null, "highest_vibration_at_Γ_without_the_longitudinal_shift_in_cm⁻¹": null, "highest_vibration_at_Γ_with_the_longitudinal_shift_in_cm⁻¹": null}, "notes_on_the_results": {"notes": ["A magnet's response isn't set up here in r²SCAN0, and r²SCAN gave no gap of 0.3 eV or more, so the crystal was relaxed again in PBEsol+U, with a U of 3.5 eV on Fe. Its cell is then 1.3% smaller, and its gap on the k-mesh is 0.13 eV. In our tests on other crystals, without a U, PBEsol's electronic permittivity was typically 10% above measurement, and more at narrow gaps.", "This tool's values are printed only as calculated, and are too unsure to count as results. In PBEsol+U the least direct gap is only 0.17 eV, which is under the limit that we set for relying on the response to a field.", "Our DFT code calculated the response to a field and the vibrations at Γ by perturbation theory in PBEsol+U, for the relaxed crystal, in its magnetic order. The k-mesh may be coarse for the vibrations. It wasn't refined further, since a small error in their forces would change the static permittivity by under 4%.", "Electronic permittivity ε∞, with the ions held: 51.29 along b, and from 59.29 to 65.52 in the plane of a and c, with a mean of 58.70. Well below the gap and above the vibrations, the mean gives a refractive index of 7.662, and the birefringence is 0.932. In PBEsol+U, whose gaps are usually too narrow, the least direct gap is only 0.17 eV, so the index and the figures that follow from it may be too large. In our tests r²SCAN's ε∞ was 7% above measurement in GaAs, but 29% in Cu₂O, whose band edge has d states.", "Born charges in e, as means over directions: Fe1 −3.81 (principal values −5.12, −3.86 and −2.43), Fe2 −4.48 (principal values −5.47, −4.68 and −3.29), Si1 +4.69 (principal values +3.83, +4.54 and +5.70), Si2 +3.60 (principal values +2.73, +3.62 and +4.45).", "Static permittivity, with the ions free and the cell held: 75.7 along b, and from 81.4 to 85.1 in the plane of a and c, with a mean of 80.8. Of the 22.1 that the ions add to the mean, 4.81 comes from the vibration at 304 cm⁻¹ (kinetic energy 51% Si and 49% Fe), 3.90 from that at 315 cm⁻¹ (55% Si and 45% Fe) and 2.88 from that at 302 cm⁻¹ (63% Si and 37% Fe). The lowest vibration that adds 0.1 or more is at 179 cm⁻¹ (62% Fe and 38% Si), and adds 0.14. The polar vibrations' mean frequency, weighted by what each adds and taken over inverse squares, is 285 cm⁻¹.", "Optical vibrations at Γ, without the longitudinal shift, run from 179 to 432 cm⁻¹, and number 21. The lowest one's kinetic energy is 62% Fe and 38% Si, and the highest one's 79% Si and 21% Fe. With the field that a long polar wave brings, the highest frequency in any direction is 453 cm⁻¹."], "on_the_method": {"caveats": ["This tool's values are printed only as calculated, and are too unsure to count as results.", "Our DFT code calculated the response to a field and the vibrations at Γ by perturbation theory in PBEsol+U, for the relaxed crystal, in its magnetic order. The k-mesh may be coarse for the vibrations. It wasn't refined further, since a small error in their forces would change the static permittivity by under 4%.", "In PBEsol+U, whose gaps are usually too narrow, the least direct gap is only 0.17 eV, so the index and the figures that follow from it may be too large."]}}, "run_times": {"this_calculation": ["Our DFT code, r²SCAN single point (16 atoms, 48 k-points, spin-polarised): 33 s on 4 vCPUs (AMD EPYC).", "Our DFT code, r²SCAN single point (16 atoms, 504 k-points, spin-polarised): 37 s on 16 vCPUs (AMD EPYC).", "Our DFT code, r²SCAN relaxation (16 atoms, 192 k-points, spin-polarised, 8 steps): 7.7 min on 16 vCPUs (Intel Xeon).", "Our DFT code, r²SCAN+U single point, 16 runs (16 atoms, spin-polarised): from 16 s (24 k-points, light settings) to 85 s (48 k-points) on 4 vCPUs (AMD EPYC), summing to 12 min.", "Our DFT code, r²SCAN+U single point, 2 runs (16 atoms, spin-polarised): 78 s (192 k-points) and 2.6 min (486 k-points) on 16 vCPUs (AMD EPYC).", "Our DFT code, r²SCAN+U search for the lowest filling of the orbitals, 2 runs (16 atoms, 18 k-points, spin-polarised, light settings): 24 to 57 s each on 4 vCPUs (AMD EPYC).", "Our DFT code, r²SCAN+U relaxation (16 atoms, 100 k-points, spin-polarised, 8 steps): 4.2 min on 16 vCPUs (AMD EPYC).", "Our DFT code, PBEsol+U single point, 16 runs (16 atoms, spin-polarised): from 7 s (24 k-points, light settings) to 36 s (48 k-points) on 4 vCPUs (AMD EPYC), summing to 5.8 min.", "Our DFT code, PBEsol+U single point (16 atoms, 192 k-points, spin-polarised): 31 s on 16 vCPUs (AMD EPYC).", "Our DFT code, PBEsol+U search for the lowest filling of the orbitals, 2 runs (16 atoms, 18 k-points, spin-polarised, light settings): 12 to 24 s each on 4 vCPUs (AMD EPYC).", "Our DFT code, PBEsol+U relaxation (16 atoms, 100 k-points, spin-polarised, 6 steps): 83 s on 16 vCPUs (AMD EPYC).", "Our DFT code, PBEsol+U single point with band energies, 3 runs (16 atoms, 192 k-points, spin-polarised): from 38 s (bands at 35 k-points) to 85 s (bands at 196 k-points) on 16 vCPUs (Intel Xeon), summing to 2.7 min.", "Our DFT code, PBEsol+U DFPT Γ-point phonons, permittivity and Born charges with their ground state (16 atoms, 192 k-points, spin-polarised): 1.7 h on 32 vCPUs (Intel Xeon).", "Together these used 61 vCPU-hours."]}}